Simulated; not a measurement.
{"formula": "RbIrCl6", "space_group": "R-3m", "property": "magnetic ordering temperature, exchange couplings and magnons", "method": {"name": "r²SCAN+rVV10 fit to collinear orders' energies, with a classical Monte Carlo", "program": "The DFT code and UppASD 6.0.2", "known_error": "On insulators in our tests, it came within a quarter of the measured ordering temperature for 8 of 17, and was mostly too high."}, "notes": ["The couplings are from the energies of collinear orders, with the relaxed crystal held. 14 runs were made, in cells of up to 32 atoms. The k-meshes have 24 to 50 points.", "The magnons are from linear spin-wave theory without anisotropy.", "The Curie–Weiss temperature is much rougher than an ordering temperature, and can have the wrong sign where couplings compete.", "A coupling's neighbours are the number of such pairs that an atom of its first site has, on average.", "With the same couplings, quantum spins S would have mean-field and Curie–Weiss temperatures (S + 1)/S times as large as these classical ones.", "The values leave out spin–orbit coupling.", "The remaining notes are on the crystal's structure and ground state.", "Without a U, the gap in r²SCAN+rVV10 of a compound with moments on an open d shell can be several times too narrow.", "r²SCAN+rVV10 can choose the wrong magnetic order, or give one to a crystal that really has none."], "caution": "Some of these results are doubtful; see the notes after them.", "values": {"neel_temperature_K": 96, "mean_field_temperature_K": 133, "curie_weiss_temperature_K": -133, "model_keeps_the_order": true, "magnon_bandwidth_meV": 34, "fastest_magnon_speed_km_per_s": 20, "slowest_magnon_speed_km_per_s": 15, "mean_spins_with_what_they_induce_μB": {"Ir": 2.0}, "chief_couplings": [{"pair": "Ir–Ir", "distance_Å": 6.04, "neighbours": 6, "spins": "opposed", "J_meV": -5.72}]}, "structure": {"cell": {"a": 9.279, "c": 8.381}, "sites": [["Rb", "3a", 0, 0, 0], ["Ir", "3b", 0, 0, 0.5], ["Cl", "18h", 0.1164, 0.8836, 0.6598]], "relaxed_in": "r²SCAN+rVV10", "starting_structure": "a calculated one, made by putting other elements into a structure from the Materials Project or the Crystallography Open Database and relaxing it with the learned potential PET-OMat"}, "ground_state": {"method": "r²SCAN+rVV10", "program": "dft", "energy_above_hull_meV_per_atom": 35, "magnetic_order": "antiferromagnetic"}, "notes_on_the_results": {"notes": ["They are fitted to E = −Σ J e·e over pairs of unit vectors, so a positive J favours parallel spins. There are 4 couplings, out to 9.3 Å, which take in those of longer bonds. Of the couplings, 3 are too small to tell from none, and taken as none. The fit misses the energies by 2.1 meV per spin, where those energies span 36 meV per spin. So large a misfit could hide weak couplings that matter, so the results are rough.", "All of one atom's couplings add up to: Ir +34.3 meV. In such a sum each counts as positive where it favours this order. In the model, parallel spins lie 34 meV per spin above this order, with the structure held.", "In the model this order is stable against every small turn, so no spiral, canting or other order lies lower.", "The remaining notes are on the crystal's structure and ground state.", "The ground state leaves out spin–orbit coupling, which is strong on Ir, and can change or remove the moments, and with them the order and any gap.", "By the formula's charges, its Ir has four 5d electrons, and in an octahedron spin–orbit coupling usually leaves such an ion with no moment (J = 0). So the real crystal may well have no moments on Ir, and no order of them. In our tests K₂OsBr₆ and Ba₂YIrO₆ kept their moments even with the coupling, though both are really non-magnetic (Warzanowski et al., doi:10.1103/PhysRevB.108.125120, 2023; and Hammerath et al., arXiv:1707.06027, 2017).", "A further run with spin–orbit coupling ended with markedly other moments than the ground state's, which may or may not be the coupling's doing."]}, "run_times": {"this_property": ["r²SCAN+rVV10 single point, 2 runs (16 atoms, 50 k-points, spin-polarised): 12 to 17 s each on 4 vCPUs (Intel Xeon).", "r²SCAN+rVV10 single point, 12 runs (spin-polarised): from 10 s (16 atoms, 48 k-points) to 52 s (32 atoms, 30 k-points) on 16 vCPUs, summing to 4.2 min.", "UppASD, classical Heisenberg Monte Carlo temperature scan with the model's ground state and spin waves (2 spins and 6 couplings per cell, supercells of some thousands of spins): 20 s on 16 vCPUs (AMD EPYC).", "Together these used 74 vCPU-minutes."]}}